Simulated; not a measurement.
{"formula": "Ca2TiSnSi2O10", "space_group": "P-1", "property": "Mössbauer parameters", "of": {"nucleus": "119Sn"}, "method": {"name": "r²SCAN", "program": "dft", "known_error": "In our tests its isomer shifts missed 27 measured ones by 0.12 mm/s on average, and its splittings were typically a quarter off, and too large for tin(II)."}, "notes": ["The parameters are for atoms at rest. Velocities are for the γ ray of 23.87 keV. The splitting has the sign of eQVzz, for the excited level's tabulated quadrupole moment Q of −132 mb (Stone, IAEA, INDC(NDS)-0833, 2021).", "The isomer shift is against CaSnO₃ or SnO₂, from the density at the nucleus by a straight line that is fitted to the measured shifts of 27 sites. How well it ranks similar crystals hasn't been tested.", "Spin–orbit coupling is left out, which can move the gradients at and beside Sn. In our tests it moved some heavy elements' by next to nothing, and Bi's in Bi₂Se₃ by over half.", "The remaining notes are on the crystal's structure and ground state.", "In a wide-gap oxide of Ti, V, Nb, Ta, Mo or W, the gap in r²SCAN is typically 0 to 15% below the measured edge of absorption, by our tests."], "structure": {"cell": {"a": 5.462, "b": 5.534, "c": 7.132, "alpha": 104.47, "beta": 103.35, "gamma": 106.02}, "sites": [["Ca", "2i", 0.3334, 0.6666, 0.2245], ["Ti", "1a", 0, 0, 0], ["Sn", "1b", 0, 0, 0.5], ["Si", "2i", 0.3211, 0.6837, 0.7513], ["O", "2i", 0.0799, 0.9243, 0.2405], ["O", "2i", 0.1001, 0.6843, 0.8735], ["O", "2i", 0.2682, 0.3871, 0.5994], ["O", "2i", 0.3222, 0.8879, 0.6206], ["O", "2i", 0.386, 0.2418, 0.0783]], "relaxed_in": "r²SCAN", "starting_structure": "a calculated one from the Materials Project"}, "values": {"sites": {"Sn": {"isomer_shift_mm_per_s": -0.03, "quadrupole_splitting_mm_per_s": 1.21, "Vzz_1e21_V_per_m2": -14.5, "asymmetry": 0.22, "Vzz_axis": "towards a neighbouring O"}}}, "ground_state": {"method": "r²SCAN", "program": "dft", "energy_above_hull_meV_per_atom": 1, "magnetic_order": "none"}, "notes_on_the_results": {"notes": ["By Löwdin's projections, Sn's valence shell holds 0.77 s and 1.45 p electrons, of which the p orbital along the axis of Vzz holds 0.49 electrons, and the two across it 0.48 each on average. These counts move charge from anions to cations, so they compare only between sites with like neighbours, and to about 0.03 electron. In our tests an imbalance of under 0.2 electron followed the gradient poorly. In a few test crystals an s electron was worth about +3.6 mm/s of shift, and a p electron −0.4."]}, "run_times": {"this_property": ["r²SCAN single point with electric field gradients (16 atoms, 245 k-points): 14 s on 16 vCPUs (AMD EPYC).", "r²SCAN single point (16 atoms, 245 k-points): 19 s on 16 vCPUs (AMD EPYC).", "Together these used 8.8 vCPU-minutes."]}}